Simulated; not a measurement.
{"title": "the first reaction of Cl₂ near the Ge–Ge back bond of (*Ge)GeCl₃, on Ge(111), with one H on each top Ge atom (after 2 HCl)", "sort": "an etchant's first reaction at a bond", "process": "chemical etching, by neutral molecules or atoms in a vacuum, with no ions, light or solvent", "equation": "the surface + Cl₂(g) → Cl (on a further Ge44) + Cl (on a further Ge48), with the surface's Ge35–Ge44 and Ge42–Ge48 parted, and Ge42–H65 formed", "notation": "A star marks an atom that is bound to the rest of the solid, a dot a dangling bond, and (g) one molecule or atom in the gas.", "surface": "Ge(111), with one H on each top Ge atom. On the reacting Ge atom, Cl took the place of H. The surface had already been through (*Ge)₃GeCl + HCl(g) → (*Ge)₂GeCl₂ + *GeH. Then came (*Ge)₂GeCl₂ + HCl(g) → (*Ge)GeCl₃ + *GeH. Each earlier step gave the lowest such product that a search found, whatever its barrier.", "molecules": ["Cl₂, chlorine"], "method": {"slab": "The slab was cut from the bulk crystal, with 3 bilayers and an H-capped back. The lowest bilayer and its H are held. For this record DFT relaxed all but the 27 held atoms of the slab's 76 (Ge₅₄H₁₉Cl₃), in a periodic cell of 12.00 by 12.00 Å at 120° (1.25 nm²) that is 27.5 Å high. The cell's sides and the held atoms' places were set beforehand, with our DFT code, another plane-wave PAW code.", "dft": "Plane-wave PAW DFT in VASP 6.6.1, with a cutoff of 500 eV, a 2×2 mesh of k-points shifted from Γ by 0.5 and 0.5 of a step, Gaussian smearing of 0.01 eV and a dipole correction. Each gas is one molecule in a box, at the same cutoff. The PAW datasets are VASP's Cl_h, Ge_GW, Ge_d and H_GW, whose projectors are applied in real space on slabs. Of an element's two, the one with the d shell as valence is for its atoms in the bonds that the search named, those that leave, those bound to N, O or F before the step, and a gas's. Structures were converged on r²SCAN+rVV10's own forces, to 0.045 eV/Å unless a doubt says otherwise, by our optimiser, in which a learned potential only chooses the next point. Each energy is then a single point from a fresh start, with its total moment held at a whole number. Where a closed shell on a slab had orbitals that polarise easily, or a narrow gap, a start with opposed moments was tried too, and a triplet if that won, if the gap was narrow or, in r²SCAN+rVV10, if one atom had filled and empty levels close together. A molecule with a small gap was tried at other total moments. Other methods began from r²SCAN+rVV10's moments, and on a slab kept an open shell's total. The lowest state is given, and that search can miss a lower one. The values in HSE06-D3(BJ), rev-vdW-DF2 and RPBE are such single points on r²SCAN+rVV10's structures, and not those methods' own minima or saddles. RPBE has no dispersion term, so can put a state that dispersion binds, as it does a large adsorbed molecule, far too high. Short launches in RPBE start each run, seed its spins, and print the charges of r²SCAN+rVV10's orbitals, which they then hold still. Their energies and forces, of which VASP can warn, aren't used. HSE06's exact exchange is on VASP's coarser grid (PRECFOCK = Fast), which by an estimate puts about 1% of such cases off by 0.02 to 0.05 eV, or over 10% of a small value.", "search": "Paths were searched with the potential PET-MAD (PET-MAD-S 1.6, learned from r²SCAN without spin), with D3(BJ) added. From 3 choices of reacting atoms it relaxed 112 poses with the bonds half made, tried to climb from 18 of them to saddles, and drove the bonds from 10 other starts, and found 10 paths, repeats included. The choices were of these sorts: end on; side on. 3 of the lowest paths were then tried in DFT. The record gives one that runs downhill from the gas if there is one, and otherwise the lowest, preferring those without side reactions. Each saddle has a negative curvature in DFT, and was followed down on both sides. A lower path, or another reaction altogether, may exist. Any barrier between the gas and the path's start wasn't searched for in DFT. Beside those counts, a second search from 33 new starts, with another learned potential, offered DFT no further path. Paths that begin after some other reaction were refused. That was so for 1 of the first search's tries, so another reaction may come first.", "zero_point_terms": "They are harmonic, from the vibrations of 12 atoms at and around the reacting bonds, with all the others held. DFT's are from central differences of 0.03 Å, which soften the turning of an X–H, so that a free H₂'s or HF's reads up to about 200i cm⁻¹. "}, "known_errors": ["Where 17 saddles from the same search were set against experiments, mostly for small molecules on silicon and metals, r²SCAN+rVV10's energy from the gas was off by 0.38 eV on average (70% of their mean size), and too low in 16. On those molecules ωB97M-V (7%) and CCSD(T) (5%) met our marks. The highest step of one atom's removal didn't predict the measured activation energies of eight whole etches of Si and SiO₂, and missed our mark. Three of those, all by halogens or their atoms, had a stage for which no path to a stable product was found, and the other five were off by 0.8 eV on average (about 80%). These checks, and any counts of repeated searches, are from calculations in our DFT code, another code. The quickest 26 of 28 steps that were searched afresh in both codes had the same sort of outcome, though in one a search found only a part of the path. Their r²SCAN+rVV10 barriers and other energies differed by a mean 0.018 eV (under 2%), and by at most 0.05 eV but for two reaction energies (0.13 and 0.28 eV), whose searches probably found different products. The other 2 weren't compared.", "In a random 44 steps with a whole barrier, a harder search from another seed moved that by a mean 0.04 eV (3%), and lowered no highest saddle by over 0.05 eV, but in two it found only a barrier 0.3 or 0.5 eV (5 or 48%) higher. Of eight with a partial or stray path, it lowered one by 1.05 eV (75% of those barriers' mean). Of 11 with no barrier, it gave a saddle in one. ", "Energies are electronic ones, extrapolated to no smearing, with no zero-point, thermal or entropy terms and no spin–orbit coupling. They hold for this slab and coverage, and the slab's size wasn't varied for this case.", "A surface that earlier steps prepared may not be in its lowest form. ", "Only this bond was searched, so the etchant may react more easily at another. "], "doubts": ["Some of these results are doubtful; see the notes after them."], "reacting_bonds": {"mechanism_searched": "A search for the cleavage of just this bond found no path from the whole etchant and surface. So this one asked only for one Cl–Cl bond's parting beside it, and the equation tells what followed.", "how_the_search_began": "side on", "bonds_to_break": ["Cl77–Cl78"], "pairs_that_the_search_drew_together": ["Ge46–Cl77", "Ge39–Cl78"], "bonds_free_to_break_or_stay": ["Ge46–Ge39"]}, "outcome": "One saddle was found on the path.", "values": [{"quantity": "barrier"}, {"quantity": "saddle's energy from the gas"}, {"quantity": "reverse barrier"}, {"quantity": "largest rise"}, {"quantity": "adsorption energy", "definition": "The energy of the path's start less that of the reactants apart. It's negative where the gas binds, before it reacts. Only places near the reacting sites were searched.", "eV": {"r²SCAN+rVV10": -0.31, "HSE06-D3(BJ)": -0.29, "rev-vdW-DF2": -0.33, "RPBE": 0.28}, "agreement": "The slab's 3 methods with dispersion agree on the sign, and span 0.04 eV, or 13% of r²SCAN+rVV10's value. RPBE, without dispersion, has the opposite sign to r²SCAN+rVV10.", "zero_point_term_to_add_eV": {"r²SCAN+rVV10": 0.01}}, {"quantity": "reaction energy", "definition": "The energy of the path's end less that of the reactants apart. It's negative where the step releases energy. The product is the minimum in which this path ends, and may not be the lowest.", "eV": {"r²SCAN+rVV10": -0.81, "HSE06-D3(BJ)": -0.69, "rev-vdW-DF2": -0.95, "RPBE": -0.28}, "agreement": "The slab's 3 methods with dispersion agree on the sign, and span 0.26 eV, or 32% of r²SCAN+rVV10's value. RPBE, without dispersion, has the same sign as r²SCAN+rVV10.", "zero_point_term_to_add_eV": {"r²SCAN+rVV10": 0.01}}], "notes": ["HSE06-D3(BJ)'s values, and any that build on them, are less sure for the saddle, where r²SCAN+rVV10's gap is under 0.3 eV, since exact exchange on so few k-points can open a false gap."], "states": {"about": "All of these are r²SCAN+rVV10's, unless a key names another method. An atom's number is its place in the cell, and a bonded neighbour is any atom within about 1.3 times the sum of the covalent radii, which at a saddle can be a mere contact. Energies count from the surface before the step, with any arriving gas far away. An imaginary wavenumber is from DFT's curvature along a direction that the optimiser's model gave, so its size is roughly a lower limit. Stiff vibrations are the harmonic ones above 1300 cm⁻¹, of the atoms around the reacting bonds alone. An atom's moment is that within its Voronoi cell. A slab's gap and edges are those of the whole thin slab at its k-points, surface states and underside included, so they aren't the material's own. Those points omit Γ, so they can overstate even the slab's gap, and serve only to compare states. Where a molecule has no bound empty level, its LUMO is a state of its box. The dipole is the whole cell's, and is positive where its positive end is on top. Bader's charges are left out where their basins were doubtful, and on a slab with covalent bonds between like atoms, where their signs can mislead. Hirshfeld's are on another scale, and are usually several times smaller. ", "in_order": [{"state": "the surface before the step", "is": "a minimum", "lengths_Å": {"Ge46–Ge39": 2.63}, "stiff_vibrations_per_cm": [2122, 2124], "bonded_neighbours_Å": {"Ge39": "Ge48 2.45, Ge54 2.45, Ge30 2.58, Ge46 2.63", "Ge46": "Cl72 2.18, Cl73 2.18, Cl75 2.19, Ge39 2.63"}, "hirshfeld_charges_e": {"Ge39": 0.06, "Ge46": 0.29}, "gap_eV": {"r²SCAN+rVV10": 1.04, "HSE06-D3(BJ)": 1.43}, "band_edges_from_the_vacuum_eV": {"r²SCAN+rVV10": {"highest_filled": -5.42, "lowest_empty": -4.38}, "HSE06-D3(BJ)": {"highest_filled": -5.59, "lowest_empty": -4.16}}, "dipole_e_Å": -0.47}, {"state": "the arriving gas", "is": "a molecule of Cl₂", "lengths_Å": {"Cl77–Cl78": 1.99}, "bonded_neighbours_Å": {"Cl77": "Cl78 1.99", "Cl78": "Cl77 1.99"}, "hirshfeld_charges_e": {"Cl77": 0.0, "Cl78": 0.0}, "homo_lumo_gap_eV": {"r²SCAN+rVV10": 3.5, "HSE06-D3(BJ)": 4.8}}, {"state": "the path's start", "is": "a minimum", "energy_eV": -0.31, "lengths_Å": {"Cl77–Cl78": 2.03, "Ge46–Cl77": 4.99, "Ge39–Cl78": 3.87, "Ge46–Ge39": 2.64}, "stiff_vibrations_per_cm": [1967, 2147], "bonded_neighbours_Å": {"Ge39": "Ge54 2.44, Ge48 2.45, Ge30 2.59, Ge46 2.64", "Ge46": "Cl72 2.18, Cl73 2.18, Cl75 2.19, Ge39 2.64", "Cl77": "Cl78 2.03", "Cl78": "Cl77 2.03"}, "hirshfeld_charges_e": {"Ge39": 0.05, "Ge46": 0.29, "Cl77": 0.0, "Cl78": 0.06}, "gap_eV": {"r²SCAN+rVV10": 0.98, "HSE06-D3(BJ)": 1.38}, "dipole_e_Å": -0.52}, {"state": "the saddle", "is": "a saddle", "lengths_Å": {"Cl77–Cl78": 2.62, "Ge46–Cl77": 5.28, "Ge39–Cl78": 3.28, "Ge46–Ge39": 2.62}, "stiff_vibrations_per_cm": [2071, 2163], "bonded_neighbours_Å": {"Ge39": "Ge54 2.48, Ge48 2.49, Ge30 2.62, Ge46 2.62", "Ge46": "Cl72 2.15, Cl73 2.17, Cl75 2.19, Ge39 2.62", "Cl77": "none", "Cl78": "Ge48 2.40"}, "hirshfeld_charges_e": {"Ge39": 0.07, "Ge46": 0.3, "Cl77": -0.24, "Cl78": -0.06}, "moments_muB": {"cell": 0.0, "Cl77": 0.19}, "gap_eV": {"r²SCAN+rVV10": 0.09, "HSE06-D3(BJ)": 0.17}, "dipole_e_Å": -1.07, "other_bonds_since_the_reactants": "Ge48–Cl78 formed"}, {"state": "the path's end", "is": "a minimum", "energy_eV": -0.81, "lengths_Å": {"Cl77–Cl78": 4.96, "Ge46–Cl77": 5.31, "Ge39–Cl78": 4.07, "Ge46–Ge39": 2.57}, "stiff_vibrations_per_cm": [1804, 2106], "bonded_neighbours_Å": {"Ge39": "Ge54 2.45, Ge48 2.46, Ge46 2.57, Ge30 2.68", "Ge46": "Cl72 2.16, Cl73 2.16, Cl75 2.17, Ge39 2.57", "Cl77": "Ge44 2.25", "Cl78": "Ge48 2.16"}, "hirshfeld_charges_e": {"Ge39": 0.05, "Ge46": 0.29, "Cl77": -0.18, "Cl78": -0.09}, "gap_eV": {"r²SCAN+rVV10": 0.79, "HSE06-D3(BJ)": 1.17}, "dipole_e_Å": -0.61, "other_bonds_since_the_reactants": "Ge42–H65, Ge44–Cl77 and Ge48–Cl78 formed, and Ge35–Ge44 and Ge42–Ge48 parted"}]}, "structures": {"about": "Positions in Å of the reacting groups and the atoms that hold them, with the vacuum along +z. The minima and saddles are r²SCAN+rVV10's. The slab is periodic in its plane, so two bonded atoms may be printed a cell apart.", "the path's start": "Ge30 4.00 4.71 11.79; Ge39 3.99 4.50 14.37; Ge44 2.01 1.06 14.00; Ge46 4.03 6.00 16.55; Ge48 6.09 3.33 14.86; Ge54 1.92 3.31 14.90; Cl72 2.45 5.34 17.89; Cl73 5.88 5.64 17.64; Cl75 3.88 8.16 16.89; Cl77 2.98 1.56 18.56; Cl78 4.55 2.35 17.54", "the saddle": "Ge30 4.02 4.71 11.81; Ge39 4.00 4.57 14.43; Ge44 2.03 1.07 14.08; Ge46 4.02 5.99 16.64; Ge48 5.90 3.15 15.18; Ge54 1.92 3.33 14.95; Cl72 2.37 5.42 17.89; Cl73 5.83 5.58 17.76; Cl75 3.95 8.16 16.86; Cl77 2.34 1.15 17.94; Cl78 4.37 2.40 16.87", "the path's end": "Ge30 4.00 4.65 11.76; Ge39 3.79 4.53 14.43; Ge44 1.95 0.97 15.30; Ge46 3.99 5.77 16.68; Ge48 5.69 3.06 15.00; Ge54 1.73 3.39 15.10; Cl72 3.56 4.29 18.18; Cl73 5.91 6.52 17.29; Cl75 2.68 7.42 17.22; Cl77 2.03 0.91 17.55; Cl78 6.52 2.92 16.99"}, "notes_on_the_results": {"doubts": ["By the path's end, Ge35–Ge44 and Ge42–Ge48 parted too. The search didn't ask for that, and the energies include it."]}, "run_times": ["r²SCAN+rVV10 relaxation in VASP, with the learned potential PET-MAD choosing the steps (72 atoms): 1,127 s on 16 vCPUs (AMD EPYC).", "r²SCAN+rVV10 single point in VASP, after a rough start in RPBE, 20 runs (72 to 78 atoms): 245 to 4,737 s each on 32 vCPUs (AMD EPYC, Intel Xeon).", "search for the lowest product with the learned potential PET-MAD and D3(BJ), 3 runs (74 to 78 atoms): 135 to 180 s each on 16 vCPUs (AMD EPYC, Intel Xeon).", "r²SCAN+rVV10 relaxation in VASP, with the learned potential PET-MAD choosing the steps, 13 runs (72 to 78 atoms): 380 to 1,230 s each on 32 vCPUs (AMD EPYC, Intel Xeon).", "r²SCAN+rVV10 relaxation of a molecule in VASP, with the learned potential PET-MAD choosing the steps, 4 runs (2 to 5 atoms): 57 to 128 s each on 8 vCPUs (AMD EPYC).", "r²SCAN+rVV10 single point of a molecule in VASP, after a rough start in RPBE, 4 runs (2 to 5 atoms): 91 to 135 s each on 8 vCPUs (AMD EPYC, Intel Xeon).", "relaxations with the learned potential PET-MAD and D3(BJ) (76 atoms): 138 s on 8 vCPUs (AMD EPYC).", "search for the step's paths with the learned potential PET-MAD and D3(BJ), 2 runs (78 atoms): 1,154 to 4,125 s each on 16 vCPUs (AMD EPYC, Intel Xeon).", "starts for a second search with the learned potential PET-MAD and D3(BJ), 2 runs (78 atoms): 188 to 218 s each on 8 vCPUs (AMD EPYC).", "searches for saddles and their ends with a learned potential, and not DFT, 2 runs (78 atoms): 24 to 146 s each on one shared H100.", "first guesses at the step's saddles with the learned potential PET-MAD and D3(BJ) (78 atoms): 150 s on 16 vCPUs (Intel Xeon).", "relaxations with a learned potential, and not DFT (73 atoms): 14 s on one shared H100.", "checks of the proposed structures with the learned potential PET-MAD and D3(BJ) (78 atoms): 30 s on 8 vCPUs (AMD EPYC).", "rev-vdW-DF2 single point of a molecule in VASP, after a rough start in RPBE, 2 runs (2 to 5 atoms): 57 to 137 s each on 8 vCPUs (AMD EPYC).", "RPBE single point of a molecule in VASP, after a rough start in RPBE, 2 runs (2 to 5 atoms): 28 to 50 s each on 8 vCPUs (AMD EPYC).", "HSE06-D3(BJ) single point of a molecule in VASP, after a rough start in RPBE, 2 runs (2 to 5 atoms): 31 to 61 s each on 8 vCPUs (AMD EPYC).", "rev-vdW-DF2 single point in VASP, after a rough start in RPBE, 5 runs (73 to 78 atoms): 271 to 1,074 s each on 16 vCPUs (AMD EPYC, Intel Xeon).", "RPBE single point in VASP, after a rough start in RPBE, 5 runs (73 to 78 atoms): 151 to 721 s each on 16 vCPUs (AMD EPYC, Intel Xeon).", "HSE06-D3(BJ) single point in VASP, after a rough start in RPBE, 6 runs (73 to 78 atoms): 653 to 10,802 s each on 32 vCPUs (AMD EPYC, Intel Xeon).", "r²SCAN+rVV10 force constants by finite differences in VASP, 6 runs (73 to 78 atoms): 4,315 to 16,332 s each on 32 vCPUs (AMD EPYC, Intel Xeon).", "r²SCAN+rVV10 force constants by finite differences in VASP, 2 runs (2 to 5 atoms): 271 to 1,551 s each on 8 vCPUs (AMD EPYC).", "r²SCAN+rVV10 search for saddles and their ends in VASP, with the learned potential PET-MAD choosing the steps, 2 runs (78 atoms): 8,581 to 24,993 s each on 32 vCPUs (AMD EPYC, Intel Xeon).", "rev-vdW-DF2 single point in VASP, after a rough start in RPBE (78 atoms): 1,654 s on 32 vCPUs (Intel Xeon).", "RPBE single point in VASP, after a rough start in RPBE (78 atoms): 1,142 s on 32 vCPUs (Intel Xeon).", "search for open lines to the bond with the learned potential PET-MAD and D3(BJ) (78 atoms): 422 s on 16 vCPUs (AMD EPYC)."]}